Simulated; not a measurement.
{"formula": "C4H13N3NiO6V2", "space_group": "P-1", "property": "band gap", "method": {"name": "HSE06, without phonons or spin–orbit coupling", "program": "dft", "known_error": "In our tests on 44 magnetic insulators of 3d metals, HSE06 missed the measured gap, mostly an edge of absorption, by 0.7 eV on average, and was usually too wide."}, "notes": ["Excitations within a partly filled d shell can absorb light far below this gap.", "Coordinates of k are in the reciprocal axes of the conventional cell.", "The remaining notes are on the crystal's structure and ground state.", "r²SCAN+rVV10 can choose the wrong magnetic order, or give one to a crystal that really has none."], "caution": "The crystal's structure or ground state is in some doubt; see the notes after the results.", "values": {"band_gap_eV": 2.98, "gap_type": "direct", "valence_top_at": "zone-boundary point k = (−0.5, 0.5, 0.5)", "conduction_bottom_at": "zone-boundary point k = (−0.5, 0.5, 0.5)", "least_direct_gap_eV": 2.98}, "structure": {"cell": {"a": 7.232, "b": 7.983, "c": 10.089, "alpha": 102.55, "beta": 102.94, "gamma": 98.07}, "sites": [["N", "2i", 0.1031, 0.1475, 0.3536], ["N", "2i", 0.195, 0.4054, 0.2188], ["N", "2i", 0.332, 0.0484, 0.1804], ["H", "2i", -0.0154, 0.0634, 0.3561], ["H", "2i", 0.0501, 0.6545, 0.6088], ["H", "2i", 0.097, 0.4687, 0.1716], ["H", "2i", 0.1455, 0.3557, 0.5377], ["H", "2i", 0.2138, 0.8407, 0.2495], ["H", "2i", 0.2132, 0.5894, 0.4134], ["H", "2i", 0.2579, 0.0212, 0.4945], ["H", "2i", 0.3225, 0.4401, 0.1955], ["H", "2i", 0.3423, 0.9656, 0.0913], ["H", "2i", 0.3821, 0.4507, 0.4167], ["H", "2i", 0.3982, 0.1958, 0.4585], ["H", "2i", 0.4641, 0.919, 0.3301], ["H", "2i", 0.4489, 0.1493, 0.2131], ["Ni", "2i", 0.0779, 0.1382, 0.1443], ["V", "2i", 0.223, 0.2433, 0.8743], ["V", "2i", 0.3216, 0.6511, 0.8912], ["C", "2i", 0.0996, 0.3291, 0.4228], ["C", "2i", 0.2311, 0.4552, 0.3738], ["C", "2i", 0.2783, 0.0832, 0.411], ["C", "2i", 0.3271, 0.9588, 0.2927], ["O", "2i", 0.0709, 0.1196, 0.9367], ["O", "2i", 0.1884, 0.8024, 0.8815], ["O", "2i", 0.1744, 0.4607, 0.9093], ["O", "2i", 0.1841, 0.1617, 0.7069], ["O", "2i", 0.3937, 0.6015, 0.748], ["O", "2i", 0.4724, 0.2613, 0.9593]], "relaxed_in": "r²SCAN+rVV10", "starting_structure": "a measured one from the Crystallography Open Database"}, "ground_state": {"method": "r²SCAN+rVV10", "program": "dft", "energy_above_hull_meV_per_atom": 78, "band_gap_eV": 1.59, "magnetic_order": "ferromagnetic", "kind_of_order_is_decided_in_this_method": false}, "notes_on_the_results": {"notes": ["Both edges belong to the majority spin.", "The remaining notes are on the crystal's structure and ground state.", "The magnetic order is undecided, since the lowest states are too close to rank with confidence."]}, "run_times": {"this_property": ["HSE06 single point with band energies (58 atoms, 18 k-points, bands at 6 k-points, spin-polarised): 94 s on 32 vCPUs (AMD EPYC)."]}}